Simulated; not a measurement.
{"formula": "SrNiF4", "space_group": "P2_1/c", "property": "altermagnetism and spin splitting", "method": {"name": "r²SCAN+U (U = 2.4 eV on Ni)", "program": "dft", "known_error": "Its classing of a given order agreed with a second analysis for all 137 antiferromagnets in our tests, and r²SCAN overstated the largest splitting by 40% in the one metal that we set against photoemission (Yang et al., arXiv:2405.12575)."}, "notes": ["These values belong to the calculated collinear order, which may well not be the real one, and another order would have others.", "The remaining notes are on the crystal's structure and ground state.", "In our tests on five chlorides and bromides, the gap in r²SCAN with a U was up to 1.5 eV too narrow. We have tested no fluoride, whose gap may be several eV too narrow.", "r²SCAN+U can choose the wrong magnetic order, or give one to a crystal that really has none."], "caution": "Some of these results are doubtful; see the notes after them.", "values": {"is_altermagnet": true, "largest_spin_moment_within_a_sphere_μB": 1.74, "wave_type": "d", "mean_splitting_in_the_top_1_eV_of_filled_states_eV": 0.011, "mean_splitting_in_the_bottom_1_eV_of_empty_states_eV": 0.005, "largest_splitting_in_those_filled_states_eV": 0.067, "is_clearly_below_other_sorts_of_order": false, "best_other_order_less_best_altermagnet_meV_per_magnetic_atom": 0.0}, "structure": {"cell": {"a": 7.529, "b": 5.588, "c": 7.938, "beta": 102.33}, "sites": [["Sr", "4e", 0.1824, 0.2285, 0.4104], ["Ni", "4e", 0.3289, 0.7256, 0.2029], ["F", "4e", 0.1066, 0.5148, 0.1664], ["F", "4e", 0.1626, -0.0002, 0.1384], ["F", "4e", 0.3287, 0.6735, 0.9501], ["F", "4e", 0.4393, 0.0981, 0.7772]], "relaxed_in": "r²SCAN+U (U = 2.4 eV on Ni)", "starting_structure": "a calculated one from the Alexandria database"}, "ground_state": {"method": "r²SCAN+U", "program": "dft", "energy_above_hull_meV_per_atom": 20, "magnetic_order": "antiferromagnetic"}, "notes_on_the_results": {"notes": ["In the calculated order, spins are opposed in all of the Ni–Ni pairs at 3.77 Å and in all at 3.98 Å. The real crystal's pattern can be another.", "It is an altermagnet, of d-wave type. No translation or inversion takes one spin's atoms to the other's, but a twofold screw rotation does. So the two spins' bands are split, with a sign that changes across two surfaces through Γ. Of the orders that were searched, the best that isn't an altermagnet lies within 0.5 meV per Ni of it, which is too close to rank. That compares the best order of each sort on the structure and k-points of the search's rougher runs, and so leaves out what each gains by relaxing. The two oppose about the same shares of the near pairs of spins, so a list of orders by those shares may show them as one. An order that alternates from cell to cell is no altermagnet. For each of the 7 distinct ways to double the cell, the one that is most like this order was also run, with no atom moved from this order's own relaxed structure. The lowest of those, which alternates across the (100) planes, lies within 0.5 meV per Ni of it, which is too close to rank. The energy that is given for the best other order counts the lowest of the doubled cells too.", "The splittings leave out spin–orbit coupling, and are between each band and the same band of the other spin at its k-point. A mean splitting is over a mesh of 251 k-points that is skewed to keep off the planes where symmetry allows no splitting. The largest splitting found in the top 1 eV of the filled states is 0.067 eV, between −0.67 and −0.61 eV from the valence top, at a point near k = (0.23, 0.25, 0.39). Bands are paired in order of energy, which understates a splitting where they cross. Here k is in the reciprocal axes of the conventional cell.", "The remaining notes are on the crystal's structure and ground state.", "Another structure of this formula, one from the Materials Project in space group Cmc2_1, lies 6 meV per atom below the crystal."]}, "run_times": {"this_property": ["r²SCAN+U single point with band energies (24 atoms, 120 k-points, bands at 125 k-points, spin-polarised): 68 s on 16 vCPUs (AMD EPYC).", "r²SCAN+U single point, 8 runs (spin-polarised): from 21 s (24 atoms, 64 k-points) to 44 s (48 atoms, 32 k-points) on 16 vCPUs (AMD EPYC), summing to 4.6 min.", "Together these used 91 vCPU-minutes."]}}